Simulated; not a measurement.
{"formula": "KPaO2Se", "space_group": "P4mm", "property": "band gap", "method": {"name": "HSE06, without phonons or spin–orbit coupling, but for the values that name the coupling", "program": "dft", "known_error": "In our three tests on gaps that end in an empty f level, HSE06 without spin–orbit coupling lay 0 to 1.1 eV above the measured optical gap."}, "notes": ["The change that spin–orbit coupling makes to the gap is from HSE06 made self-consistent with it.", "The remaining notes are on the crystal's structure and ground state.", "Few compounds of Pa have been made, so a missing competing phase is likelier than usual."], "values": {"band_gap_eV": 2.99, "gap_type": "indirect", "valence_top_at": "Γ", "conduction_bottom_at": "R", "least_direct_gap_eV": 3.3, "least_direct_gap_at": "Γ", "band_gap_with_spin_orbit_eV": 2.58, "least_direct_gap_with_spin_orbit_eV": 3.08}, "structure": {"cell": {"a": 4.304, "c": 5.74}, "sites": [["K", "1a", 0, 0, 0], ["Pa", "1b", 0.5, 0.5, 0.3869], ["O", "2c", 0.5, 0, 0.3571], ["Se", "1b", 0.5, 0.5, 0.8764]], "relaxed_in": "r²SCAN", "starting_structure": "a calculated one from the Alexandria database"}, "ground_state": {"method": "r²SCAN", "program": "dft", "energy_above_hull_meV_per_atom": 62, "band_gap_eV": 1.96, "band_gap_with_spin_orbit_eV": 1.56, "magnetic_order": "none"}, "run_times": {"this_property": ["HSE06 single point with band energies (5 atoms, 108 k-points, bands at 3 k-points): 26 s on 16 vCPUs (Intel Xeon).", "HSE06 single point (5 atoms, 32 k-points): 8 s on 16 vCPUs (Intel Xeon).", "HSE06+SOC single point (5 atoms, 32 k-points): 21 s on 16 vCPUs (AMD EPYC).", "Together these used 15 vCPU-minutes."]}}